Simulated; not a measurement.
{"formula": "V3W6Mo2", "space_group": "C2/m", "property": "relaxed structure and formation energy", "method": {"name": "r²SCAN", "program": "our DFT code", "known_error": "On alloys and other crystals with few anions or none in our tests, it missed measured formation enthalpies by 0.05 eV per atom and volumes by 1.5% on average. Its competing phases and elements may have used any of our builds. Put on one zero, their energies agreed within 0.13 meV per atom in nine of ten, but about one magnetic run in fifty ended in another state."}, "notes": ["A learned potential took the relaxation's first steps, and DFT finished it. No distortion of lower symmetry was looked for, except any that an order of spins or orbitals brings, so the crystal may be unstable against one.", "The values with spin–orbit coupling rest on a further run, with no atom moved. All the others leave it out. In our tests on six compounds, our DFT code and VASP differed by 0.01 eV per atom on average in the coupling's effect on the formation energy.", "The hull is built from a list of measured and predicted phases of these elements, in the same method. Most of those were relaxed by a learned potential and then loosely by DFT, which in a few left the potential's cell as it was.", "In our tests the cohesive energies of 22 transition metals missed by 0.4 eV per atom on average, and a compound carries its elements' errors in proportion.", "The states at the Fermi level are averaged over about 0.1 eV.", "A label such as V1 counts that element's sites, in the structure's order.", "The formation energy is relative to bcc V, bcc W and bcc Mo.", "Our list of phases has no other structure of this formula, so none was compared."], "structure": {"cell": {"a": 27.987, "b": 4.391, "c": 2.714, "beta": 93.73}, "sites": [["V", "2a", 0, 0, 0], ["V", "4i", 0.1817, 0, 0.4536], ["W", "4i", 0.0909, 0, 0.7234], ["W", "4i", 0.2725, 0, 0.1828], ["W", "4i", 0.3627, 0, 0.9064], ["Mo", "4i", 0.4553, 0, 0.6369]], "relaxed_in": "r²SCAN", "before_relaxation": {"source": "a calculated one from the Alexandria database", "space_group": "C2/m", "cell": {"a": 28.135, "b": 4.414, "c": 2.732, "beta": 93.87}, "sites": [["V", "2a", 0, 0, 0], ["V", "4i", 0.1816, 0, 0.4528], ["W", "4i", 0.0908, 0, 0.723], ["W", "4i", 0.2724, 0, 0.182], ["W", "4i", 0.3626, 0, 0.907], ["Mo", "4i", 0.4554, 0, 0.6374]]}}, "values": {"formation_energy_eV_per_atom": -0.089, "energy_above_hull_meV_per_atom": 14, "cohesive_energy_eV_per_atom": 6.73, "band_gap_eV": 0.0, "states_at_fermi_level_per_eV_per_atom": 0.42, "unenhanced_sommerfeld_coefficient_mJ_per_K2_per_mol_of_atoms": 0.99, "density_g_per_cm3": 14.45, "volume_Å3_per_atom": 15.13, "magnetic_order": "none", "formation_energy_with_spin_orbit_eV_per_atom": -0.077, "band_gap_with_spin_orbit_eV": 0.0, "states_at_fermi_level_with_spin_orbit_per_eV_per_atom": 0.41, "dimensions_of_bonding": 3, "is_polar": false, "nearest_neighbours_Å": {"Mo–Mo": 2.65, "V–W": 2.67, "V–Mo": 2.68, "W–W": 2.68}, "neighbours": {"V1": "8 Mo (4 at 2.68 and 4 at 3.11 Å), 4 W (2 at 2.70 and 2 at 3.11 Å) and 2 V at 2.71 Å", "V2": "12 W (6 at 2.67 to 2.70 and 6 at 3.11 to 3.12 Å) and 2 V at 2.71 Å", "W1": "4 V (2 at 2.69 to 2.70 and 2 at 3.11 to 3.12 Å), 4 Mo (2 at 2.70 and 2 at 3.13 Å) and 6 W (4 at 2.71 and 2 at 3.12 Å)", "W2": "8 W (5 at 2.68 to 2.71 and 3 at 3.10 to 3.11 Å) and 6 V (1 at 2.69, 2 at 2.70 and 3 at 3.12 Å)", "W3": "4 V (2 at 2.67 and 2 at 3.11 Å), 8 W (5 at 2.68 to 2.71 and 3 at 3.10 to 3.12 Å) and 2 Mo at 2.74 and 3.16 Å", "Mo": "4 Mo (1 at 2.65, 2 at 2.71 and 1 at 3.08 Å), 4 V (2 at 2.68 and 2 at 3.11 Å) and 6 W (3 at 2.70 to 2.74 and 3 at 3.13 to 3.16 Å)"}, "lowest_mixture_of_other_formulas": [{"formula": "VW3", "space_group": "Fm-3m", "share_of_atoms": 0.727, "formation_energy_eV_per_atom": -0.092, "structure_is_from": "the Materials Project"}, {"formula": "VMo2", "space_group": "I4/mmm", "share_of_atoms": 0.273, "formation_energy_eV_per_atom": -0.131, "structure_is_from": "Alexandria"}], "energy_above_that_mixture_meV_per_atom": 14}, "notes_on_the_results": {"notes": ["The relaxed crystal is itself among the listed phases, one from Alexandria.", "No lower state came from starting with parallel or opposed spins."]}, "run_times": {"relaxation_and_ground_state": ["The learned potential PET-OMat, first guess at the structure, which DFT may not use (11 atoms): 8 s on 4 vCPUs (Intel Xeon).", "Our DFT code, r²SCAN single point, 10 runs: from 8 s (11 atoms, 220 k-points, light settings) to 82 s (22 atoms, 96 k-points, spin-polarised, light settings) on 4 vCPUs, summing to 5.9 min.", "Our DFT code, r²SCAN single point, 3 runs (spin-polarised, light settings): from 12 s (11 atoms, 192 k-points) to 31 s (22 atoms, 130 k-points) on 16 vCPUs (AMD EPYC), summing to 73 s.", "Our DFT code, r²SCAN relaxation (11 atoms, 240 k-points, 6 steps): 35 s on 4 vCPUs (Intel Xeon 6975P-C).", "Our DFT code, r²SCAN relaxation (11 atoms, 560 k-points, 5 steps): 28 s on 16 vCPUs (AMD EPYC).", "Our DFT code, r²SCAN single point with band energies (11 atoms, 264 k-points, bands at 350 k-points): 13 s on 16 vCPUs (AMD EPYC).", "Our DFT code, r²SCAN single point with density of states (11 atoms, 108 k-points, 864-point k-mesh for the density of states): 20 s on 4 vCPUs (Intel Xeon 6975P-C).", "Our DFT code, r²SCAN+SOC single point with density of states (11 atoms, 108 k-points, 864-point k-mesh for the density of states): 48 s on 16 vCPUs (AMD EPYC).", "Together these used 71 vCPU-minutes."]}}